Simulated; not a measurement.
{"material": "amorphous Ge₂₅Si₂₂Se₅₃", "family": "selector and phase-change alloys", "design": {"base": "Se", "second": "Ge", "second_percent": 25, "third": "Si", "third_percent": 22, "fourth": null, "fourth_percent": 0}, "nominal_atomic_percent": {"Ge": 25.0, "Se": 53.0, "Si": 22.0}, "method": "One cell of this glass, which learned potentials quenched from the melt and DFT then relaxed. One cell's values scatter about the glass's. The melts were cooled under a load, which was chosen to bring six trial glasses near their measured densities. So fast a quench leaves more disorder than a real glass has, and the composition may really crystallise or unmix. VASP then calculated the cells in r²SCAN+rVV10 at one k-point, without spin. A cell counts as relaxed if no force is over 0.15 eV/Å. A learned potential proposes how the ions follow a strain or a field, and directions in which it slides are pinned. That can leave one cell's modulus a fifth too high. The moduli are Voigt's averages, an upper bound. Neighbours are counted within 0.4 Å of the sum of their covalent radii but not across four-membered rings, and their means are over the atoms. The mean bond length averages each kind of bond's median. The formation energy is from the elements' crystals and molecules, whose runs had their own cutoff and k-meshes, with no correction. The electrons' responses are plain r²SCAN's. The spectrum is of independent electrons on a finer mesh, with the empty bands raised by HSE06's shift. Tauc's line is fitted where α is 100,000 to 400,000 per cm. The index is at 1550 nm, from that spectrum alone. The index leaves out the defects' absorption, below the Tauc gap or under 0.25 eV in r²SCAN. A nearly gapless cell's index can be a fifth from the others'.", "check_against_measurements": {"summary": "Against measurements on chalcogenide films and glasses, this method's mean error, and its root-mean-square error in a change, were: density 3% low and 4% (32 cases, and 1 with no value); Young's modulus 14% low and 20% (32 cases); index 7% high and 11% (18 cases); dielectric constant κ 4% high and 24% (8 cases, and 2 with no value); Tauc gap 22% low and 29% (27 cases). Over amorphous materials of all sorts, they were 1% high and 2% for 50 bond lengths, and 1% high and 13% for 53 coordination numbers. Between like materials the Tauc gap did no better than predicting no change. There were too few cases to judge dielectric constant κ. No formation energy or thermal conductivity was compared.", "properties": {"density": {"bar": "met", "least_change_taken_as_resolved": "10%"}, "Young's modulus": {"bar": "missed, with an error in a change of 20%, against a bar of 13% and 44% for predicting no change", "least_change_taken_as_resolved": "22%"}, "refractive index": {"bar": "missed, with an error in a change of 11%, against a bar of 3.5% and 22% for predicting no change", "least_change_taken_as_resolved": "13%"}, "mean bond length": {"bar": "missed, with an error in a change of 2.7% among films, against a bar of 2% and 22% for predicting no change", "least_change_taken_as_resolved": "4%"}, "mean coordination number": {"bar": "missed, with an error in a change of 13% (15% among films), against a bar of 10% and 69% for predicting no change", "least_change_taken_as_resolved": "17%"}}, "failed": {"Tauc gap, between like materials": "an error in a change of 29%, against a bar of 9% and 24% for predicting no change"}}, "atoms_in_the_cell": {"Ge": 25, "Se": 53, "Si": 22}, "density_g_per_cm3": 3.99, "youngs_modulus_gpa": 26.749, "mean_coordination": 2.9, "mean_bond_length_angstrom": 2.38, "formation_energy_ev_per_atom": -0.216, "static_dielectric_constant": 11.321, "refractive_index": 2.804, "tauc_gap_ev": 1.281, "bulk_modulus_gpa": 20.372, "shear_modulus_gpa": 10.439, "electronic_dielectric_constant": 7.537, "hse06_gap_between_levels_at_gamma_ev": 1.013, "failures": [], "structure_from_the_learned_potential": {"cubic_cell_side_angstrom": 14.036, "positions_angstrom": {"Ge": [[12.093, 13.626, 5.737], [11.231, 13.051, 1.166], [12.137, 13.012, 8.052], [9.591, 12.486, 10.768], [4.451, 7.221, 1.214], [7.949, 5.344, 2.363], [11.543, 9.947, 2.03], [12.71, 5.086, 12.05], [2.174, 6.204, 0.233], [1.619, 5.564, 4.155], [1.007, 4.36, 11.346], [8.768, 10.55, 7.043], [7.409, 13.352, 11.526], [10.162, 6.996, 3.393], [11.066, 3.603, 11.037], [13.595, 12.628, 2.114], [9.886, 10.478, 9.285], [0.087, 12.928, 4.583], [10.713, 11.89, 12.908], [1.54, 6.982, 6.395], [12.24, 1.552, 10.535], [7.073, 10.507, 3.784], [9.511, 10.397, 4.684], [10.286, 8.603, 10.903], [12.56, 7.442, 11.173]], "Se": [[9.52, 3.521, 1.683], [7.768, 13.834, 13.846], [4.456, 12.698, 0.955], [5.465, 6.325, 7.047], [2.293, 3.791, 1.261], [3.599, 11.328, 4.001], [6.241, 1.006, 10.326], [12.786, 2.073, 3.308], [4.305, 2.689, 12.629], [13.441, 7.558, 7.349], [9.524, 13.713, 2.764], [9.306, 1.556, 8.336], [10.937, 4.903, 9.001], [6.485, 9.771, 7.268], [9.816, 9.658, 13.006], [3.547, 12.306, 7.333], [13.931, 8.374, 12.931], [7.096, 4.269, 8.96], [2.607, 13.474, 11.616], [12.994, 12.049, 12.155], [9.123, 6.969, 7.055], [13.936, 10.322, 1.805], [11.601, 1.095, 14.027], [1.875, 0.545, 4.815], [7.132, 7.962, 4.075], [3.141, 8.753, 6.924], [8.957, 2.972, 11.99], [0.356, 10.807, 5.677], [8.535, 12.907, 6.414], [7.362, 10.191, 1.245], [6.931, 4.077, 4.441], [5.828, 11.428, 11.975], [3.694, 3.416, 5.421], [12.21, 5.436, 3.853], [2.789, 10.09, 13.527], [5.274, 1.719, 2.021], [11.235, 7.517, 1.053], [8.422, 7.056, 10.911], [12.032, 10.679, 8.288], [0.39, 13.537, 8.549], [11.39, 8.884, 4.415], [3.384, 7.415, 11.252], [13.612, 3.012, 6.972], [2.392, 5.326, 7.988], [5.884, 5.232, 0.625], [1.728, 2.509, 9.897], [1.372, 13.994, 1.248], [1.047, 9.95, 9.873], [10.125, 3.038, 5.437], [5.714, 0.324, 5.178], [0.851, 7.174, 2.255], [3.876, 6.674, 3.722], [13.011, 4.369, 0.35]], "Si": [[6.5, 11.974, 0.23], [10.66, 0.161, 9.532], [4.507, 3.419, 0.724], [10.155, 12.677, 4.755], [7.074, 7.798, 6.346], [1.79, 8.992, 11.774], [3.661, 13.242, 5.261], [13.023, 0.299, 12.413], [1.195, 0.644, 13.115], [5.292, 2.335, 4.191], [0.171, 7.83, 9.452], [2.588, 10.705, 5.98], [2.042, 2.919, 13.06], [5.033, 5.26, 5.112], [10.983, 3.451, 3.387], [13.915, 1.68, 8.871], [8.846, 5.802, 9.062], [12.159, 1.928, 5.559], [8.026, 2.447, 9.987], [12.913, 6.131, 1.74], [3.723, 12.059, 12.952], [1.847, 6.233, 9.999]]}}, "structure_relaxed_by_dft": {"cubic_cell_side_angstrom": 14.018, "positions_angstrom": {"Ge": [[12.098, 13.607, 5.787], [11.113, 12.93, 1.532], [12.173, 12.943, 8.092], [9.573, 12.325, 10.774], [4.383, 7.298, 1.034], [8.184, 5.402, 2.207], [11.339, 10.151, 1.934], [12.656, 5.036, 12.069], [2.157, 6.187, 0.105], [1.689, 5.696, 4.044], [1.005, 4.438, 11.438], [8.716, 10.476, 7.064], [7.361, 13.219, 11.407], [10.151, 6.922, 3.386], [11.047, 3.521, 11.039], [13.598, 12.848, 2.227], [9.86, 10.376, 9.246], [0.203, 12.939, 4.662], [10.495, 11.827, 13.038], [1.588, 7.037, 6.396], [12.231, 1.443, 10.648], [7.034, 10.543, 3.796], [9.469, 10.423, 4.71], [10.163, 8.479, 10.847], [12.427, 7.358, 11.125]], "Se": [[9.662, 3.478, 1.704], [7.752, 13.77, 13.718], [4.522, 12.544, 1.053], [5.449, 6.234, 6.908], [2.4, 3.839, 1.185], [3.476, 11.386, 4.004], [6.243, 0.928, 10.187], [12.929, 2.153, 3.452], [4.238, 2.765, 12.411], [13.408, 7.513, 7.314], [9.421, 13.945, 3.057], [9.435, 1.509, 8.337], [10.964, 4.829, 8.996], [6.469, 9.635, 7.319], [9.656, 9.486, 12.913], [3.795, 12.347, 7.319], [13.728, 8.361, 12.925], [7.114, 4.119, 8.804], [2.657, 13.455, 11.692], [12.847, 11.99, 12.149], [9.139, 6.844, 6.962], [13.705, 10.472, 1.837], [11.435, 0.928, 0.085], [1.92, 0.652, 5.086], [7.221, 7.976, 4.048], [3.18, 8.79, 7.022], [8.904, 2.924, 11.945], [0.422, 10.875, 5.907], [8.43, 12.838, 6.588], [7.605, 10.249, 1.32], [6.948, 4.144, 4.239], [5.797, 11.275, 12.018], [3.685, 3.463, 5.058], [12.254, 5.497, 3.854], [2.58, 10.12, 13.594], [5.404, 1.812, 1.707], [11.085, 7.363, 1.013], [8.31, 6.936, 10.761], [11.984, 10.601, 8.198], [0.436, 13.48, 8.652], [11.27, 8.85, 4.413], [3.294, 7.493, 11.266], [13.626, 2.988, 7.12], [2.388, 5.333, 8.005], [5.893, 5.396, 0.403], [1.738, 2.538, 9.979], [1.568, 0.065, 1.35], [0.888, 9.924, 9.882], [10.185, 3.118, 5.493], [5.791, 0.39, 4.891], [0.835, 7.22, 2.099], [3.917, 6.86, 3.613], [13.083, 4.305, 0.356]], "Si": [[6.552, 11.889, 0.237], [10.671, 0.042, 9.576], [4.586, 3.563, 0.483], [10.051, 12.746, 4.906], [7.09, 7.719, 6.303], [1.622, 9.022, 11.813], [3.73, 13.318, 5.243], [12.969, 0.198, 12.572], [1.207, 0.592, 13.2], [5.344, 2.397, 3.881], [0.085, 7.781, 9.442], [2.666, 10.755, 6.073], [2.005, 2.869, 13.012], [5.051, 5.313, 4.892], [11.079, 3.473, 3.451], [13.92, 1.636, 8.99], [8.837, 5.672, 8.957], [12.183, 1.944, 5.666], [8.039, 2.352, 9.915], [12.849, 6.12, 1.682], [3.728, 11.991, 13.021], [1.809, 6.259, 9.99]]}}, "run_times": ["melt and quench on a learned NEP in LAMMPS, and an anneal on PET-MAD-S 1.6, 6 runs (100 atoms): 1,293 to 1,314 s each on 4 vCPUs (AMD EPYC).", "r²SCAN+rVV10 relaxation in VASP, 6 runs (100 atoms): 373 to 1,032 s each on 16 vCPUs (AMD EPYC, Intel Xeon).", "r²SCAN response to a field in VASP, 4 runs (100 atoms): 1,431 to 2,689 s each on 16 vCPUs (AMD EPYC, Intel Xeon).", "r²SCAN+rVV10 force constants in VASP, 4 runs (100 atoms): 427 to 772 s each on 16 vCPUs (AMD EPYC, Intel Xeon).", "r²SCAN+rVV10 elastic constants in VASP, 6 runs (100 atoms): 618 to 1,807 s each on 16 vCPUs (AMD EPYC, Intel Xeon).", "HSE06 levels in VASP, 4 runs (100 atoms): 122 to 213 s each on 16 vCPUs (AMD EPYC, Intel Xeon).", "r²SCAN optical spectrum in VASP, 4 runs (100 atoms): 385 to 719 s each on 16 vCPUs (AMD EPYC, Intel Xeon)."]}